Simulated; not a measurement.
{"formula": "Cs4K2BiAs", "space_group": "P-6m2", "property": "band gap", "method": {"name": "HSE06, without phonons or spin–orbit coupling, but for the values that name the coupling", "program": "dft", "known_error": "In our tests on 56 compounds of Tl, Pb or Bi, HSE06 without spin–orbit coupling missed the measured gap by 0.5 eV on average, and was usually too wide."}, "notes": ["The change that spin–orbit coupling makes to the gap is from HSE06 made self-consistent with it.", "The gap with the coupling is the one to compare with measurement.", "In our tests on 16 gaps under 4 eV, HSE06 with the coupling was 0.2 eV narrower than measured on average, and it can be 1 eV narrower in an ionic crystal.", "The remaining notes are on the crystal's structure and ground state.", "The ground state's two gaps alone don't show whether spin–orbit coupling has inverted the bands."], "caution": "Some of these results are doubtful; see the notes after them.", "values": {"band_gap_eV": 0.54, "gap_type": "indirect", "valence_top_at": "M", "conduction_bottom_at": "Γ", "least_direct_gap_eV": 0.7, "least_direct_gap_at": "Γ", "band_gap_with_spin_orbit_eV": 0.28, "least_direct_gap_with_spin_orbit_eV": 0.33}, "structure": {"cell": {"a": 6.096, "c": 11.75}, "sites": [["Cs", "2g", 0, 0, 0.3403], ["Cs", "2h", "1/3", "2/3", 0.1739], ["K", "1e", "2/3", "1/3", 0], ["K", "1f", "2/3", "1/3", 0.5], ["Bi", "1a", 0, 0, 0], ["As", "1d", "1/3", "2/3", 0.5]], "relaxed_in": "r²SCAN+rVV10", "starting_structure": "a calculated one from the Open Quantum Materials Database"}, "ground_state": {"method": "r²SCAN+rVV10", "program": "dft", "energy_above_hull_meV_per_atom": 17, "band_gap_eV": 0.31, "band_gap_with_spin_orbit_eV": 0.13, "magnetic_order": "none"}, "notes_on_the_results": {"notes": ["In so narrow a gap the coupling may have inverted the bands, which this calculation doesn't check."]}, "run_times": {"this_property": ["HSE06 single point with band energies, 3 runs (8 atoms): from 13 s (18 k-points, bands at 2 k-points) to 61 s (75 k-points, bands at 5 k-points) on 16 vCPUs, summing to 2.0 min.", "HSE06+SOC single point with band energies, 3 runs (8 atoms, 32 k-points): from 73 s (bands at 1 k-point) to 5.5 min (bands at 3 k-points) on 16 vCPUs, summing to 12 min.", "Together these used 3.6 vCPU-hours."]}}